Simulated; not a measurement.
{"formula": "Na3ScTi2Se6", "space_group": "C2/m", "property": "band gap", "method": {"name": "HSE06, without phonons or spin–orbit coupling", "program": "dft", "known_error": "In our tests on 44 magnetic insulators of 3d metals, HSE06 missed the measured gap, mostly an edge of absorption, by 0.7 eV on average, and was usually too wide."}, "notes": ["Whether the gap is direct is judged in the zone of the magnetic cell, which is twice as large as the crystal's primitive cell and folds its bands.", "HSE06 can hold up moments and open a false gap in a compound that is really a metal, as many with one d electron or a mixed valence are.", "The remaining notes are on the crystal's structure and ground state.", "r²SCAN can choose the wrong magnetic order, or give one to a crystal that really has none."], "structure": {"cell": {"a": 6.654, "b": 11.537, "c": 7.243, "beta": 108.14}, "sites": [["Na", "2a", 0, 0, 0], ["Na", "4g", 0, 0.3351, 0], ["Sc", "2d", 0, 0.5, 0.5], ["Ti", "4h", 0, 0.1697, 0.5], ["Se", "4i", 0.2297, 0, 0.7134], ["Se", "8j", 0.2403, 0.3301, 0.7167]], "relaxed_in": "r²SCAN", "starting_structure": "a calculated one from the Alexandria database"}, "values": {"band_gap_eV": 1.8, "gap_type": "indirect, but nearly direct", "least_direct_gap_eV": 1.81, "sizes_of_the_largest_moments_within_atomic_spheres_μB": {"Ti": 0.86}}, "ground_state": {"method": "r²SCAN", "program": "dft", "energy_above_hull_meV_per_atom": 10, "band_gap_eV": 0.37, "magnetic_order": "antiferromagnetic"}, "run_times": {"this_property": ["HSE06 single point with band energies (24 atoms, 12 k-points, bands at 9 k-points, spin-polarised): 3.8 min on 16 vCPUs (Intel Xeon)."]}}